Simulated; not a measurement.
{"formula": "YCuAl2", "space_group": "R-3m", "property": "optical response and colour of a metal", "method": {"name": "r²SCAN", "program": "dft", "known_error": "In our tests on 21 metals, its reflectance near 633 nm missed the measured one by 4 percentage points in the median, but by 19 to 28 in copper, TiN and AuAl₂, and in an earlier test by 38 in VN."}, "notes": ["The spectrum is that of independent particles, without local fields or spin–orbit coupling. The free electrons' damping isn't calculated, but taken as 0.1 eV. The transitions between bands are smeared by 0.1 eV, and their lifetimes, which would smooth peaks and dips, are left out.", "A reflectance is a flat surface's at normal incidence, and the colour is that of its mirror reflection in daylight. They and ε are means over polarisations. The film is free-standing and has that mean ε, and the sunlight is AM1.5G. The sphere is far smaller than the wavelength, and a value for a range is a mean over photon energy.", "r²SCAN puts the filled d bands of Cu too high, so any transitions from them begin too low, in a true metal by some tenths of an eV.", "The lowest plasmon is taken as the first energy at which ε₁ rises through zero with an ε₂ under 2, or under 5 if that zero is sharp. The strongest peak of energy loss can lie far higher. Over 8 eV ε₁ often grazes zero, so the plasmon can be many eV wide, and another zero could have counted. Its energy hasn't been tested against measurement."], "values": {"unscreened_plasma_energy_of_free_electrons_eV": 3.68, "least_unscreened_plasma_energy_over_polarisations_eV": 2.81, "polarisation_of_plasmon_and_onset": "across c", "lowest_plasmon_eV": 14.62, "interband_onset_eV": null, "reflectance_percent": {"450 nm": 55, "550 nm": 54, "633 nm": 54, "650 nm": 54}, "permittivity_at_633_nm": {"ε1": 0.74, "ε2": 20}, "interband_ε2": {"0.5 eV": 83, "0.75 eV": 38, "1 eV": 28, "1.25 eV": 22, "1.5 eV": 23, "2 eV": 20, "3 eV": 16, "5 eV": 7.9}, "colour_CIELAB": {"L*": 78, "a*": -1, "b*": -1, "C*": 1}, "sunlight_absorbed_by_an_opaque_piece_percent": 41, "daylight_through_a_10_nm_film_percent": 21, "width_of_hyperbolic_range_eV": 0.0, "absorption_of_a_small_sphere_in_water_um2_per_um3": {"400 to 700 nm": 14, "700 to 1350 nm": 6.0}, "mean_interband_ε2_from_800_to_2500_nm": 34}, "structure": {"cell": {"a": 5.445, "c": 25.109}, "sites": [["Y", "3a", 0, 0, 0], ["Y", "6c", 0, 0, 0.1423], ["Cu", "3b", 0, 0, 0.5], ["Cu", "6c", 0, 0, 0.3346], ["Al", "18h", 0.166, 0.834, 0.253]], "relaxed_in": "r²SCAN", "starting_structure": "a calculated one from the Alexandria database"}, "ground_state": {"method": "r²SCAN", "program": "dft", "energy_above_hull_meV_per_atom": 18, "magnetic_order": "none"}, "notes_on_the_results": {"notes": ["The free electrons' plasma energy is 3.68 eV (4.0 across c and 2.8 along c). The plasmon is given for light polarised across c, where the crystal conducts best. That polarisation's ε₁ first rises through zero at 1.32 eV, but with an ε₂ of 22 that is too damped to count as a plasmon. The lowest zero that is sharp, or has little loss, is the plasmon at 14.62 eV.", "For light polarised across c, the ε₂ of the transitions between bands is already over 1 at 0.3 eV, the lowest energy that is looked at, so no onset is given. A clear window, in which it stays under 1 just above the plasmon, is looked for only where the plasmon lies under 5 eV.", "At 633 nm, by axis, ε is −1.4 + 21i across c and 5.1 + 20i along c. Depending on the polarisation, it reflects 56% across c and 50% along c, a contrast of 6 points.", "The absorption of a small sphere of it in water has no strong, clear peak between 0.5 and 5 eV, but rises to 67 μm² per μm³ by 5 eV. The sphere's plasmon needs ε₁ near −3.5 and a small ε₂.", "From 1.75 eV to 2.39 eV, ε₁ is negative for one polarisation and positive for another, and that is the widest of several such stretches. But to count as hyperbolic it has to be larger in size than ε₂ in both, and no such range is 0.05 eV wide. Within that stretch it comes nearest at 1.92 eV, where ε is −1.5 + 21i across c and 5.0 + 20i along c."]}, "run_times": {"this_property": ["r²SCAN single point with independent-particle optics (12 atoms, 320 k-points, 135 bands, k·p interpolation between the k-points): 79 s on 4 vCPUs (Intel Xeon)."]}}